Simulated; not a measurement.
{"formula": "Ta3VMo2", "space_group": "P4/mmm", "property": "orbital make-up of the electronic states", "method": {"name": "r²SCAN, with Löwdin's projections of the states", "program": "our DFT code", "known_error": "In our tests on 61 crystals, our DFT code and VASP agreed within 0.05 eV on a centre and 1 point on a share nine times in ten, but another choice of orbitals often changes a share by 10 to 60% of itself, and typically moves a centre by 0.1 eV, or by 0.3 for an early metal's d and 0.7 for a metal's p."}, "notes": ["Our DFT code projects the states on free atoms' orbitals, made orthogonal by Löwdin's method, and our own script averages over energy, so counts and shares are approximate.", "A shell's centre is the mean energy of the middle 80% of its filled states, over all its element's atoms, and its marks are the means around their 10% and 90% points. Its count includes its share of the bonds, so a formally empty shell has one too.", "Energies are from the Fermi level, and states are counted down to −17 eV. A shell may have gaps between its marks, so its centre is a mean and needn't be a level. Weight in a distant band can pull a mark far out, and the centre too.", "Densities of states are of both spins, and are converged to about 5%, except beside narrow peaks and in dips. Those at the Fermi level are averaged over about 0.1 eV, so beside a steep edge they take in its tail.", "The rest of the states lies in shells that aren't named, such as most elements' outer s, or in no orbital, as between the atoms. Most metals' empty p shells aren't projected on, so their neighbours' counts and shares take in part of that weight.", "These states are calculated without spin–orbit coupling, which would split Ta 5d.", "The remaining notes are on the crystal's structure and ground state.", "A non-collinear magnetic order, of which none was calculated, may be lower.", "r²SCAN can give a metal moments that are too large, or that the real one lacks, and can choose the wrong order."], "values": {"filled_shells": {"Ta 5d": {"electrons_per_atom": 3.9, "centre_eV": -2.07, "lower_mark_eV": -3.9, "upper_mark_eV": -0.5}, "V 3d": {"electrons_per_atom": 3.8, "centre_eV": -1.57, "lower_mark_eV": -3.3, "upper_mark_eV": -0.4}, "Mo 4d": {"electrons_per_atom": 5.4, "centre_eV": -2.03, "lower_mark_eV": -4.0, "upper_mark_eV": -0.5}}, "states_at_the_fermi_level_per_eV_per_atom": 0.82, "mean_states_per_eV_per_atom_in_ranges_from_the_fermi_level": {"−1.5 to 0 eV": 1.25, "−0.3 to 0 eV": 0.89, "0 to 0.3 eV": 0.79, "0 to 1.5 eV": 0.52}, "shares_at_the_fermi_level_percent": {"Ta 5d": 38, "Mo 4d": 26, "V 3d": 23, "the rest": 14}, "states_at_the_fermi_level_per_eV_per_atom_of_its_element": {"Ta 5d": 0.62, "V 3d": 1.12, "Mo 4d": 0.63}}, "structure": {"cell": {"a": 3.217, "c": 9.584}, "sites": [["Ta", "1a", 0, 0, 0], ["Ta", "2g", 0, 0, 0.3317], ["V", "1d", 0.5, 0.5, 0.5], ["Mo", "2h", 0.5, 0.5, 0.1695]], "relaxed_in": "r²SCAN", "starting_structure": "a calculated one from the Alexandria database"}, "ground_state": {"method": "r²SCAN", "program": "our DFT code", "energy_above_hull_meV_per_atom": 44, "magnetic_order": "antiferromagnetic"}, "notes_on_the_results": {"notes": ["Within 1.5 eV of the Fermi level the density of states, per eV and atom and averaged over about 0.1 eV, is highest (1.53) at −0.80 eV. It stays above half of that from −2.33 to +0.18 eV, which reaches beyond those 1.5 eV. Within 1.5 eV of the Fermi level it is lowest (0.25) at +1.35 eV."]}, "run_times": {"this_property": ["Our DFT code, r²SCAN single point with density of states (12 atoms, 8×8×8 k-mesh, 15×15×15 k-mesh for the density of states, spin-polarised): 87 s on 16 vCPUs (Intel Xeon)."]}}